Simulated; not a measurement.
{"formula": "HfZrMnIr", "space_group": "F-43m", "property": "vacancy", "of": {"defect": "Zr vacancy", "ends_as": "Mn on Zr's site beside a vacancy of Mn", "charge": 0}, "method": {"name": "r²SCAN supercell, relaxed in a fixed cell", "program": "dft", "known_error": "In 25 pure metals the vacancy's energy was 0.3 eV from the measured one on average and up to 1.1 eV off; no alloy or metallic compound was checked, and of magnetic compounds only two oxides, whose O vacancies were 0.3 and 0.9 eV too high."}, "notes": ["It is in a supercell of 64 atoms that repeats every 11.2 Å.", "In the compound the chemical potential of Zr is at most its element's, and wherever it is lower, the vacancy costs less by as much.", "The values leave out spin–orbit coupling."], "caution": "Some of these results are doubtful; see the notes after them.", "values": {"formation_energy_with_its_atom_put_in_its_element_eV": 1.08, "the_same_with_no_atom_moved_eV": 4.42, "element_as": "ω-Zr (space group P6/mmm, lower in r²SCAN than its usual form)", "change_of_net_moment_muB": null}, "structure": {"cell": {"a": 6.443}, "sites": [["Hf", "4a", 0, 0, 0], ["Zr", "4b", 0.5, 0.5, 0.5], ["Mn", "4c", 0.25, 0.25, 0.25], ["Ir", "4d", 0.75, 0.75, 0.75]], "relaxed_in": "r²SCAN", "starting_structure": "a calculated one from the Alexandria database"}, "ground_state": {"method": "r²SCAN", "program": "dft", "energy_above_hull_meV_per_atom": 94, "magnetic_order": "none"}, "notes_on_the_results": {"notes": ["Relaxing moves the nearest atoms: 4 Mn by between 2.77 Å inwards and 0.01 Å outwards; 4 Ir by 0.03 Å outwards; 6 Hf by 0.09 Å inwards on average. One Mn atom moves into the empty site and leaves its own, so the defect is an antisite beside a vacancy of Mn. The distances that shorten by 0.4 Å or more, to under 3.6 Å, are 3 Hf–Mn from 5.34 to 3.14 Å, 3 Mn–Mn from 4.56 to 2.79 Å and 1 Ir–Mn from 5.58 to 2.81 Å.", "A learned potential (PET-OMat) gave DFT its first guess. It also pushed the atoms around this vacancy to look for other minima, and the lowest that it reached in that way led DFT to the form that counts. Such a search can miss a still lower one. Also relaxed: the same site from the undistorted crystal, 2.78 eV higher (its largest move is Hf's 0.13 Å). That comparison is only on the relaxation's coarser k-points.", "It came out with a moment of 4.4 μB, which isn't settled, since r²SCAN gives false moments to some non-magnetic metals."]}, "run_times": {"this_property": ["The learned potential PET-OMat, relaxations of a supercell with a vacancy (63 atoms, 1 defect position): 25 s on 16 vCPUs (Intel Xeon).", "r²SCAN relaxation in a fixed cell, 4 runs (3×3×3 k-mesh): from 42 s (63 atoms, 4 steps) to 1.8 min (63 atoms, spin-polarised, 5 steps) on 16 vCPUs, summing to 4.0 min.", "r²SCAN single point, 5 runs (63 atoms, spin-polarised): from 52 s (3×3×3 k-mesh) to 6.4 min (6×6×6 k-mesh) on 16 vCPUs, summing to 14 min.", "r²SCAN single point, 2 runs (4 atoms): 3 s (432 k-points) and 7 s (3,456 k-points) on 4 vCPUs (AMD EPYC).", "Together these used 5.0 vCPU-hours.", "Its runs, timed or not, include those on the perfect crystal, but not any shared ones behind its element's energy."]}}